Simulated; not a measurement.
{"series": "Capture at the levels of Mo_i in monoclinic HfO₂", "what_changes": "the charge", "about": "These values are gathered from the members' own records, and the series may have further members that aren't given here. A pair of members is compared in the methods that have both. The methods disagree on it if two put it in opposite orders, each by more than any stated margin, and it's otherwise too close to tell if one is within that margin. Signs are counted likewise. A percentage is null where the mean size is within the margin. Agreement between methods doesn't show that they're right.", "quantities": [{"quantity": "the level above the valence band, in eV", "methods_and_checks": ["DFT, in supercells of 120 to 224 sites, with the screened hybrid HSE06, r²SCAN with 1/ε∞ of exact exchange (DD-r²SCAN), the middle-range hybrid HISS and plain r²SCAN. Each has its own band edges and its own curves, along the line between the two charges' minima. A small v is a vacancy. HSE06's levels passed their lab check, missing 55 measured ones, mostly in Si, Ge and GaN, by 0.13 eV on average (10% of the gap), while HISS's and r²SCAN's failed it. HSE06's differences within a host missed by 0.14 eV, nearly their own mean size, its only three in oxides were about 0.4 eV too shallow, and no gate oxide or silicon nitride was checked."], "members": [{"member": "(+6/+5)", "note": "Its own record has further notes. It's outside the gap in r²SCAN.", "HSE06": 0.31, "DD-r²SCAN": 0.6, "HISS": 0.5, "r²SCAN": -0.19}, {"member": "(+5/+4)", "note": "Its own record has further notes.", "HSE06": 1.3, "DD-r²SCAN": 1.6, "HISS": 1.59, "r²SCAN": 0.7}, {"member": "(+4/+3)", "note": "Its own record has further notes.", "HSE06": 1.92, "DD-r²SCAN": 2.43, "HISS": 2.44, "r²SCAN": 1.29}, {"member": "(+2/+1)", "note": "Its own record has further notes.", "HSE06": 3.56, "DD-r²SCAN": 4.13, "HISS": 4.31, "r²SCAN": 2.77}, {"member": "(+1/0)", "note": "Its own record has further notes.", "HSE06": 4.41, "HISS": 5.23, "r²SCAN": 3.59}, {"member": "(-1/-2)", "note": "Its own record has further notes.", "HSE06": 5.3, "DD-r²SCAN": 5.89, "HISS": 6.15, "r²SCAN": 4.47}, {"member": "(-3/-4)", "note": "-3 is never the stable charge. It's outside the gap in r²SCAN.", "HSE06": 5.59, "DD-r²SCAN": 6.16, "HISS": 6.38, "r²SCAN": 4.82}]}, {"quantity": "the mean of the two charges' relaxation energies, in eV", "methods_and_checks": ["DFT, in supercells of 120 to 224 sites, with the screened hybrid HSE06, r²SCAN with 1/ε∞ of exact exchange (DD-r²SCAN), the middle-range hybrid HISS and plain r²SCAN. Each has its own band edges and its own curves, along the line between the two charges' minima. A small v is a vacancy. These missed their lab check: 20 in HSE06, mostly in GaN, were too large by 0.17 eV on average (53% of their mean), as an offset and not a factor, though changes within a host were good to 28%."], "members": [{"member": "(+6/+5)", "note": "Its own record has further notes.", "HSE06": 0.9, "DD-r²SCAN": 0.93, "HISS": 0.99, "r²SCAN": 0.78}, {"member": "(+5/+4)", "note": "Its own record has further notes.", "HSE06": 0.96, "DD-r²SCAN": 0.99, "HISS": 1.04, "r²SCAN": 0.88}, {"member": "(+4/+3)", "note": "Its own record has further notes.", "HSE06": 0.84, "DD-r²SCAN": 0.87, "HISS": 0.92, "r²SCAN": 0.78}, {"member": "(+2/+1)", "note": "Its own record has further notes.", "HSE06": 0.89, "DD-r²SCAN": 0.92, "HISS": 0.95, "r²SCAN": 0.84}, {"member": "(+1/0)", "note": "Its own record has further notes.", "HSE06": 0.82, "DD-r²SCAN": 0.84, "HISS": 0.86, "r²SCAN": 0.78}, {"member": "(-1/-2)", "note": "Its own record has further notes.", "HSE06": 0.87, "DD-r²SCAN": 0.92, "HISS": 0.95, "r²SCAN": 0.79}, {"member": "(-3/-4)", "note": "-3 is never the stable charge. r²SCAN's rests on an extended curve.", "HSE06": 0.99, "DD-r²SCAN": 1.04, "HISS": 1.08, "r²SCAN": 0.9}], "agreement": {"margin": 0.03, "all methods": {"on_each_member's_sign": {"agree": 7, "disagree": 0}, "on_each_pair's_order": {"agree": 11, "too_close_to_tell": 9}}, "DD-r²SCAN against HSE06": {"on_each_member's_sign": {"agree": 7, "disagree": 0}, "on_each_pair's_order": {"agree": 15, "disagree": 0}, "mean_difference": 0.0343, "mean_absolute_difference_as_percent_of_the_mean_size": 3.8, "mean_absolute_difference_in_changes_between_members_as_percent_of_their_mean_size": 16.7}, "HISS against HSE06": {"on_each_member's_sign": {"agree": 7, "disagree": 0}, "on_each_pair's_order": {"agree": 14, "disagree": 0, "too_close_to_tell": 7}, "mean_difference": 0.0743, "mean_absolute_difference_as_percent_of_the_mean_size": 8.3, "mean_absolute_difference_in_changes_between_members_as_percent_of_their_mean_size": 26.9}, "r²SCAN against HSE06": {"on_each_member's_sign": {"agree": 7, "disagree": 0}, "on_each_pair's_order": {"agree": 12, "disagree": 0, "too_close_to_tell": 9}, "mean_difference": -0.0743, "mean_absolute_difference_as_percent_of_the_mean_size": 8.3, "mean_absolute_difference_in_changes_between_members_as_percent_of_their_mean_size": 43.6}}}, {"quantity": "the classical barrier to capturing an electron, in eV, where the level is in the gap and the curves give one under 2.5", "methods_and_checks": ["DFT, in supercells of 120 to 224 sites, with the screened hybrid HSE06, r²SCAN with 1/ε∞ of exact exchange (DD-r²SCAN), the middle-range hybrid HISS and plain r²SCAN. Each has its own band edges and its own curves, along the line between the two charges' minima. A small v is a vacancy. These missed their lab check: half of 16 in HSE06 were 0.12 to 2.3 eV where the measured activation energy is under 0.09, so a high one doesn't show that the real capture is slow."], "members": [{"member": "(+6/+5)", "note": "Its own record has further notes. HSE06's is over 2.5."}, {"member": "(+5/+4)", "note": "Its own record has further notes. HSE06's is over 2.5."}, {"member": "(+4/+3)", "note": "Its own record has further notes. HSE06's is over 2.5."}, {"member": "(+2/+1)", "note": "Its own record has further notes. r²SCAN's rests on an extended curve."}, {"member": "(+1/0)", "note": "Its own record has further notes.", "HSE06": 0.09, "HISS": 0.09, "r²SCAN": 0.02}, {"member": "(-1/-2)", "note": "Its own record has further notes.", "HSE06": 0.09, "DD-r²SCAN": 0.03}, {"member": "(-3/-4)", "note": "-3 is never the stable charge."}]}, {"quantity": "the classical barrier to capturing a hole, in eV, where the level is in the gap and the curves give one under 2.5", "methods_and_checks": ["DFT, in supercells of 120 to 224 sites, with the screened hybrid HSE06, r²SCAN with 1/ε∞ of exact exchange (DD-r²SCAN), the middle-range hybrid HISS and plain r²SCAN. Each has its own band edges and its own curves, along the line between the two charges' minima. A small v is a vacancy. These missed their lab check: half of 16 in HSE06 were 0.12 to 2.3 eV where the measured activation energy is under 0.09, so a high one doesn't show that the real capture is slow."], "members": [{"member": "(+6/+5)", "note": "Its own record has further notes.", "DD-r²SCAN": 0.03, "HISS": 0.06}, {"member": "(+5/+4)", "note": "Its own record has further notes.", "HSE06": 0.04, "HISS": 0.08, "r²SCAN": 0.01}, {"member": "(+4/+3)", "note": "Its own record has further notes.", "r²SCAN": 0.09}, {"member": "(+2/+1)", "note": "Its own record has further notes."}, {"member": "(+1/0)", "note": "Its own record has further notes. HSE06's is over 2.5."}, {"member": "(-1/-2)", "note": "Its own record has further notes. HSE06's is over 2.5."}, {"member": "(-3/-4)", "note": "-3 is never the stable charge. HSE06's is over 2.5."}]}]}